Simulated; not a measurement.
{"formula": "PdInF6", "space_group": "P-1", "property": "dielectric response", "method": {"name": "r²SCAN finite displacements for the vibrations and the Born charges, by forces and Berry phases, and HSE06 perturbation theory for the electronic permittivity, at 0 K, in its magnetic order", "program": "dft", "known_error": "In our tests of this method on magnetic insulators in which HSE06 gave a value, most of them with a U, the electronic permittivity was typically 5% from the measured one (12 crystals, whose mean errors reached 10%), and the static one typically 7% (15, many measured at room temperature, whose mean errors reached 21%), but no tested crystal had a moment on a 4d or 5d metal."}, "notes": ["Perturbation theory here doesn't take r²SCAN with spin, so the electronic permittivity is HSE06's, on the same structure.", "The indices and the reflectance, at normal incidence, hold well below the gap and above the vibrations, and the polarisability is by Clausius and Mossotti's relation. A single permittivity is a mean over directions, and the single index and the reflectance follow from the mean electronic permittivity. The principal indices are listed lowest first, and the birefringence is their spread.", "Tensors have x along a and y in the plane of a and b, and a Born tensor is that of the atom at its site's listed position, with a row for each direction of the field. An element's sites are numbered in the structure's order.", "The listed frequencies are harmonic, at Γ and transverse, with each degenerate set given once. Stability away from Γ wasn't calculated.", "The remaining notes are on the crystal's structure and ground state.", "r²SCAN can choose the wrong magnetic order, or give one to a crystal that really has none."], "caution": "Some of these results are doubtful; see the notes after them.", "structure": {"cell": {"a": 5.029, "b": 5.09, "c": 5.563, "alpha": 89.71, "beta": 63.46, "gamma": 61.86}, "sites": [["Pd", "1a", 0, 0, 0], ["In", "1g", 0, 0.5, 0.5], ["F", "2i", 0.1456, 0.0948, 0.2445], ["F", "2i", 0.1605, 0.236, 0.7566], ["F", "2i", 0.4917, 0.4103, 0.2561]], "relaxed_in": "r²SCAN", "starting_structure": "a calculated one from the Alexandria database"}, "values": {"static_permittivity": 5.91, "electronic_permittivity": 2.77, "ionic_permittivity": 3.14, "refractive_index": 1.66, "principal_refractive_indices": [1.64, 1.654, 1.698], "birefringence": 0.058, "reflectance_below_the_gap": 0.062, "electronic_polarisability_Å3_per_formula_unit": 9.61, "static_permittivity_tensor": [[5.26, -0.05, 0.93], [-0.05, 5.75, -0.27], [0.93, -0.27, 6.72]], "electronic_permittivity_tensor": [[2.72, 0.02, -0.02], [0.02, 2.7, 0], [-0.02, 0, 2.88]], "born_charges_e": [{"site": "Pd", "mean": 2.88, "tensor": [[2.87, -0.21, 0.08], [0.47, 2.75, -0.08], [0.03, -0.17, 3.03]]}, {"site": "In", "mean": 3.68, "tensor": [[3.49, 0.71, 0.07], [-0.62, 3.56, -0.02], [0.06, -0.03, 3.99]]}, {"site": "F1", "mean": -1.07, "tensor": [[-1.34, -0.35, -0.78], [-0.3, -0.71, -0.36], [-0.75, -0.37, -1.17]]}, {"site": "F2", "mean": -1.07, "tensor": [[-0.58, -0.17, 0.15], [-0.07, -1.47, 0.81], [0.14, 0.8, -1.15]]}, {"site": "F3", "mean": -1.14, "tensor": [[-1.26, 0.27, 0.55], [0.44, -0.97, -0.41], [0.57, -0.33, -1.19]]}], "infrared_active_frequencies_cm-1": [124, 155, 159, 173, 202, 225, 301, 343, 355, 499, 530, 534], "permittivity_that_each_adds": [0.67, 0.23, 0.45, 0.33, 0.04, 0.07, 0.24, 0.07, 0.1, 0.34, 0.33, 0.27], "other_optical_frequencies_cm-1": [124, 142, 218, 243, 260, 283, 319, 449, 582], "highest_polar_longitudinal_frequency_cm-1": 628}, "ground_state": {"method": "r²SCAN", "program": "dft", "energy_above_hull_meV_per_atom": 50, "magnetic_order": "antiferromagnetic"}, "notes_on_the_results": {"notes": ["Of the 3.14 that the ions add to the mean permittivity, 0.67 comes from the vibration at 124 cm⁻¹ (kinetic energy 86% F and 11% In), 0.45 from that at 159 cm⁻¹ (51% F and 40% In) and 0.34 from that at 499 cm⁻¹ (84% F and 14% In). The polar vibrations' mean frequency, weighted by what each adds and taken over inverse squares, is 185 cm⁻¹.", "The lowest optical vibration's kinetic energy is 86% F and 11% In, and the highest one's 100% F.", "Where the gap without exact exchange is narrow or closed, as it is here, HSE06's electronic permittivity can be far off.", "The structure's symmetry forbids piezoelectricity.", "For comparison, the crystal was relaxed again and calculated wholly in PBEsol, with a U of 3.5 eV on Pd. Its volume there is 1.0% larger. Its gap on the k-mesh is then 1.28 eV. That gives a mean electronic permittivity of 3.28 and a static one of 6.46, with the lowest vibration at 118 cm⁻¹. That relaxation, and any run in PBEsol with phonons or Berry phases, count in this record's times, but not in its values.", "The remaining notes are on the crystal's structure and ground state.", "Without a U, the gap in r²SCAN of a compound with moments on an open d shell can be several times too narrow."]}, "run_times": {"this_property": ["r²SCAN finite-difference Γ-point phonons with their ground state (16 atoms, 96 k-points, spin-polarised): 6.7 min on 16 vCPUs (Intel Xeon).", "r²SCAN single point with Berry-phase polarisation, 25 runs (16 atoms, 280 k-points, spin-polarised): 20 to 91 s each on 16 vCPUs, summing to 24 min.", "HSE06 single point (16 atoms, 36 k-points, spin-polarised): 46 s on 16 vCPUs (Intel Xeon).", "HSE06 DFPT permittivity and Born charges with their ground state (16 atoms, 36 k-points, further k-points of its own for the field's response, spin-polarised): 9.8 min on 32 vCPUs (Intel Xeon).", "PBEsol+U single point, 4 runs (16 atoms, spin-polarised): from 9 s (24 k-points, light settings) to 16 s (48 k-points) on 4 vCPUs (AMD EPYC), summing to 50 s.", "PBEsol+U single point (16 atoms, 192 k-points, spin-polarised): 19 s on 16 vCPUs (AMD EPYC).", "PBEsol+U search for the lowest filling of the orbitals, 2 runs (16 atoms, 12 k-points, spin-polarised, light settings): 5 to 6 s each on 4 vCPUs (AMD EPYC).", "PBEsol+U relaxation (16 atoms, 48 k-points, spin-polarised, 8 steps): 17 s on 16 vCPUs (AMD EPYC).", "PBEsol+U single point with band energies, 3 runs (16 atoms, 192 k-points, spin-polarised): from 18 s (bands at 24 k-points) to 23 s (bands at 45 k-points) on 16 vCPUs (AMD EPYC), summing to 63 s.", "PBEsol+U DFPT Γ-point phonons, permittivity and Born charges with their ground state (16 atoms, 96 k-points, further k-points of its own for the field's response, spin-polarised): 55 s on 16 vCPUs (AMD EPYC).", "Together these used 14 vCPU-hours."]}}